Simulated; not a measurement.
{"title": "Ligand exchange on a hydrogen-ended face, on Si(100)-(2×1), with one H on each dimer atom: HfBr₄ binds at Si–H and loses Br as HBr", "sort": "ligand exchange on a hydrogen-ended face", "process": "Steps of this sort occur in a precursor's half-cycle of atomic layer deposition. These molecules and this surface are one of many combinations that were calculated for comparison, and need not be a working process.", "equation": "Si–H* + HfBr₄ → Si–HfBr₃* + HBr", "notation": "A star marks what is bound to the surface.", "surface": "Si(100)-(2×1), with one H on each dimer atom", "molecules": ["HfBr₄, hafnium tetrabromide", "HBr, hydrogen bromide"], "series": [{"series": "on several surfaces: HfBr₄ binds at X–H and loses Br as HBr", "what_changes": "the surface", "here": "Si(100)-(2×1), with one H on each dimer atom"}, {"series": "on Si(100)-(2×1), with one H on each dimer atom: MBr₄ binds at Si–H and loses Br as HBr", "what_changes": "the central atom M", "here": "Hf"}, {"series": "on Si(100)-(2×1), with one H on each dimer atom: HfL₄ binds at Si–H and loses L as HL", "what_changes": "the ligand L", "here": "Br"}], "method": {"slab": "The slab was cut from the bulk crystal, with 7 atomic layers and an H-capped back. The lowest 2 layers and their H are held. The cell has r²SCAN+rVV10's own lattice constants. This is the flat monohydride, whereas a wafer that was last cleaned in HF is rougher and richer in H. For this record DFT relaxed all but the 32 held atoms of the slab's 80 (Si₅₆H₂₄), in a periodic cell of 10.87 by 10.87 Å at 90° (1.18 nm²) that is 27.5 Å high.", "dft": "Plane-wave PAW DFT in our DFT code, with a cutoff of 510 eV (around which the plane waves fade out), a 2×2 mesh of k-points shifted from Γ by 0.5 and 0.5 of a step, Gaussian smearing of 0.01 eV and a dipole correction. Each gas is one molecule in a box, at the same cutoff. Structures were converged on r²SCAN+rVV10's own forces, to 0.03 eV/Å unless a doubt says otherwise, by our optimiser, in which a learned potential only chooses the next point. Each energy is then a single point with a search for lower electronic states, magnetic ones included. The values in HSE06-D3(BJ), rev-vdW-DF2, RPBE and ωB97M-V are such single points on r²SCAN+rVV10's structures, and not those methods' own minima or saddles. RPBE has no dispersion term, so can put a state that dispersion binds, as it does a large adsorbed molecule, far too high.", "search": "Paths were searched with the potential PET-MAD (PET-MAD-S 1.6, learned from r²SCAN without spin), with D3(BJ) added. From 2 choices of reacting atoms it relaxed 197 poses with the bonds half made, tried to climb from 9 of them to saddles, and drove the bonds from 20 other starts, and found 29 paths, repeats included. A second learned potential made 122 further searches for saddles and relaxed 200 poses of the adsorbed gas. The path that is given began as the second potential's proposal. 4 of the lowest paths were then tried in DFT. The record gives one that runs downhill from the gas if there is one, and otherwise the lowest, preferring those without side reactions. Each saddle has a negative curvature in DFT, and was followed down on both sides. A lower path, or another reaction altogether, may exist. Any barrier between the gas and the path's start wasn't searched for in DFT.", "zero_point_terms": "They are harmonic, from the vibrations of 11 atoms at and around the reacting bonds, with all the others held. Each is for r²SCAN+rVV10's own states, and needn't suit a method whose value is between others.", "warnings": "The optimiser's points go through the program's interface for dynamics, which can warn of a trajectory's energy whenever the search jumps to an unrelated structure. A real change of electronic state at a given structure shows against its single point, and is then listed as a doubt."}, "known_errors": ["This sort of step hasn't been checked against measurements. Where 17 of our saddles' energies from the gas were set against experiments, mostly for small molecules on silicon and metals, r²SCAN+rVV10 was off by 0.38 eV on average (70% of their mean size), and too low in 16. On the same structures the error was 0.30 eV (55%) in rev-vdW-DF2, 0.28 eV (51%) in RPBE.", "In 97 random steps of this kind, searched with one potential, a second search with twice the tries found a path more than 0.1 eV lower, or one with no barrier, in 16, where barriers averaged 0.9 eV. Three slower ones hadn't ended, and neither search can find a mechanism that wasn't among its routes.", "On our structures, mostly of non-metals, VASP's single points repeated 133 of r²SCAN+rVV10's barriers to 0.008 eV on average (1% of their mean size), and 159 reaction energies to 0.012 eV (1%). A finer k-mesh moved such values by under 0.01 eV on average (under 1%), and by 0.17 eV at most.", "Energies are electronic ones, extrapolated to no smearing, with no zero-point, thermal or entropy terms and no spin–orbit coupling. They hold for this slab and coverage, and the slab's size wasn't varied for this case."], "reacting_bonds": {"site_and_mechanism": "at a SiH bonded to three Si, with that group's own hydrogen", "bonds_to_form": ["H79–Br82", "Hf81–Si55"], "bonds_to_break": ["Si55–H79"], "bonds_free_to_break_or_stay": ["Hf81–Br82"]}, "outcome": "One saddle was found on the path. The path's largest rise is from the path's start to the products apart.", "values": [{"quantity": "barrier", "definition": "The energy of the saddle less that of the path's start.", "eV": {"r²SCAN+rVV10": 1.73, "HSE06-D3(BJ)": 1.62, "rev-vdW-DF2": 1.65, "RPBE": 1.84, "ωB97M-V": 1.83}, "agreement": "The slab's 4 methods with dispersion span 0.21 eV, or 12% of r²SCAN+rVV10's value.", "zero_point_term_to_add_eV": {"r²SCAN+rVV10": -0.07}}, {"quantity": "saddle's energy from the gas", "definition": "The energy of the saddle less that of the reactants apart. It's negative where the saddle lies below the gas's level.", "eV": {"r²SCAN+rVV10": 1.27, "HSE06-D3(BJ)": 0.85, "rev-vdW-DF2": 1.22, "RPBE": 2.36, "ωB97M-V": 1.23}, "agreement": "The slab's 4 methods with dispersion agree on the sign, and span 0.42 eV, or 33% of r²SCAN+rVV10's value. RPBE, without dispersion, has the same sign as r²SCAN+rVV10.", "zero_point_term_to_add_eV": {"r²SCAN+rVV10": -0.07}}, {"quantity": "reverse barrier", "definition": "The energy of the saddle less that of the path's end.", "eV": {"r²SCAN+rVV10": 0.24, "HSE06-D3(BJ)": 0.24, "rev-vdW-DF2": 0.23, "RPBE": 0.2, "ωB97M-V": 0.26}, "agreement": "The slab's 4 methods with dispersion span 0.03 eV, or 12% of r²SCAN+rVV10's value.", "zero_point_term_to_add_eV": {"r²SCAN+rVV10": -0.06}}, {"quantity": "largest rise", "definition": "Each method's own largest rise from one state to a later one, between the reactants and the products, among the states that it calculated. In r²SCAN+rVV10 it's from the path's start to the products apart.", "eV": {"r²SCAN+rVV10": 1.87, "HSE06-D3(BJ)": 1.82, "rev-vdW-DF2": 1.75, "RPBE": 2.36, "ωB97M-V": 1.93}, "agreement": "The slab's 4 methods with dispersion span 0.18 eV, or 10% of r²SCAN+rVV10's value.", "zero_point_term_to_add_eV": {"r²SCAN+rVV10": -0.06}}, {"quantity": "adsorption energy", "definition": "The energy of the path's start less that of the reactants apart. It's negative where the gas binds, before it reacts. Only places near the reacting sites were searched.", "eV": {"r²SCAN+rVV10": -0.46, "HSE06-D3(BJ)": -0.77, "rev-vdW-DF2": -0.43, "RPBE": 0.52, "ωB97M-V": -0.6}, "agreement": "The slab's 4 methods with dispersion agree on the sign, and span 0.34 eV, or 74% of r²SCAN+rVV10's value. RPBE, without dispersion, has the opposite sign to r²SCAN+rVV10.", "zero_point_term_to_add_eV": {"r²SCAN+rVV10": 0.0}}, {"quantity": "reaction energy", "definition": "The energy of the products apart less that of the reactants apart. It's negative where the step releases energy. The surface after was relaxed from this path's end, and may not be in its lowest form.", "eV": {"r²SCAN+rVV10": 1.41, "HSE06-D3(BJ)": 1.05, "rev-vdW-DF2": 1.32, "RPBE": 1.86, "ωB97M-V": 1.33}, "agreement": "The slab's 4 methods with dispersion agree on the sign, and span 0.36 eV, or 26% of r²SCAN+rVV10's value. RPBE, without dispersion, has the same sign as r²SCAN+rVV10.", "zero_point_term_to_add_eV": {"r²SCAN+rVV10": -0.06}}, {"quantity": "reaction energy before anything leaves", "definition": "The energy of the path's end less that of the reactants apart.", "eV": {"r²SCAN+rVV10": 1.02, "HSE06-D3(BJ)": 0.61, "rev-vdW-DF2": 1.0, "RPBE": 2.16, "ωB97M-V": 0.97}, "agreement": "The slab's 4 methods with dispersion agree on the sign, and span 0.41 eV, or 40% of r²SCAN+rVV10's value. RPBE, without dispersion, has the same sign as r²SCAN+rVV10.", "zero_point_term_to_add_eV": {"r²SCAN+rVV10": -0.01}}, {"quantity": "desorption energy of what leaves", "definition": "The energy of the products apart less that of the path's end. It includes the surface's relaxation afterwards, and no barrier to it was searched for.", "eV": {"r²SCAN+rVV10": 0.39, "HSE06-D3(BJ)": 0.44, "rev-vdW-DF2": 0.32, "RPBE": -0.3, "ωB97M-V": 0.37}, "agreement": "The slab's 4 methods with dispersion agree on the sign, and span 0.12 eV, or 31% of r²SCAN+rVV10's value. RPBE, without dispersion, has the opposite sign to r²SCAN+rVV10.", "zero_point_term_to_add_eV": {"r²SCAN+rVV10": -0.04}}], "rate_constants": {"about": "log₁₀ of rates in s⁻¹ over one saddle at one site, by harmonic transition-state theory. Each takes its method's energies, and r²SCAN+rVV10's quantum vibrations of the atoms that the zero-point terms cover, with those under 50 cm⁻¹ raised to that. The spread is that of the methods with dispersion. It isn't the whole error, since tunnelling, other paths, anharmonic motion and the other atoms' entropy are left out. None is given where a barrier is too low for the theory, or from a molecule that the method binds by under 3kT. They haven't been checked against measurements, and aren't rates of growth or etching.", "tables": [{"of": "From the gas over the saddle. It's for a free site and an ideal gas at 1 Torr, and holds while adsorbed molecules mostly desorb again. None is given where they would mostly fill the site. The products lie above this saddle, so the whole step can be far slower.", "rates": [{"celsius": 100, "log10_per_second": {"r²SCAN+rVV10": -16.2, "HSE06-D3(BJ)": -10.5, "rev-vdW-DF2": -15.6, "RPBE": -31.0, "ωB97M-V": -15.7}, "spread_in_decades": 5.7}, {"celsius": 200, "log10_per_second": {"r²SCAN+rVV10": -12.5, "HSE06-D3(BJ)": -8.0, "rev-vdW-DF2": -12.0, "RPBE": -24.1, "ωB97M-V": -12.1}, "spread_in_decades": 4.5}, {"celsius": 300, "log10_per_second": {"r²SCAN+rVV10": -10.0, "HSE06-D3(BJ)": -6.4, "rev-vdW-DF2": -9.7, "RPBE": -19.7, "ωB97M-V": -9.7}, "spread_in_decades": 3.6}, {"celsius": 400, "log10_per_second": {"r²SCAN+rVV10": -8.3, "HSE06-D3(BJ)": -5.2, "rev-vdW-DF2": -8.0, "RPBE": -16.5, "ωB97M-V": -8.0}, "spread_in_decades": 3.1}]}, {"of": "From the path's start over the saddle. The molecule can desorb instead, so this doesn't rank gases by how readily they react. The products lie above this saddle, so the whole step can be far slower.", "rates": [{"celsius": 100, "log10_per_second": {"r²SCAN+rVV10": -9.2, "HSE06-D3(BJ)": -7.8, "rev-vdW-DF2": -8.3, "RPBE": null, "ωB97M-V": -10.6}, "spread_in_decades": 2.8}, {"celsius": 200, "log10_per_second": {"r²SCAN+rVV10": -4.4, "HSE06-D3(BJ)": -3.3, "rev-vdW-DF2": -3.7, "RPBE": null, "ωB97M-V": -5.5}, "spread_in_decades": 2.2}, {"celsius": 300, "log10_per_second": {"r²SCAN+rVV10": -1.3, "HSE06-D3(BJ)": -0.4, "rev-vdW-DF2": -0.7, "RPBE": null, "ωB97M-V": -2.2}, "spread_in_decades": 1.8}, {"celsius": 400, "log10_per_second": {"r²SCAN+rVV10": 0.9, "HSE06-D3(BJ)": 1.7, "rev-vdW-DF2": 1.5, "RPBE": null, "ωB97M-V": 0.2}, "spread_in_decades": 1.5}]}, {"of": "Backwards from the path's end over the saddle. The molecule can desorb instead, so this doesn't rank gases by how readily they react.", "rates": [{"celsius": 100, "log10_per_second": {"r²SCAN+rVV10": 10.5, "HSE06-D3(BJ)": 10.5, "rev-vdW-DF2": 10.7, "RPBE": null, "ωB97M-V": 10.2}, "spread_in_decades": 0.5}, {"celsius": 200, "log10_per_second": {"r²SCAN+rVV10": 11.1, "HSE06-D3(BJ)": 11.1, "rev-vdW-DF2": 11.2, "RPBE": null, "ωB97M-V": 10.8}, "spread_in_decades": 0.4}, {"celsius": 300, "log10_per_second": {"r²SCAN+rVV10": 11.5, "HSE06-D3(BJ)": 11.5, "rev-vdW-DF2": 11.6, "RPBE": null, "ωB97M-V": 11.3}, "spread_in_decades": 0.3}, {"celsius": 400, "log10_per_second": {"r²SCAN+rVV10": 11.8, "HSE06-D3(BJ)": 11.8, "rev-vdW-DF2": 11.9, "RPBE": null, "ωB97M-V": 11.6}, "spread_in_decades": 0.3}]}]}, "notes": ["A separate search over sites and conformers found no product of this equation alone that lies more than 0.05 eV below this path's."], "states": {"about": "All of these are r²SCAN+rVV10's, unless a key names another method. An atom's number is its place in the cell, and a bonded neighbour is any atom within about 1.3 times the sum of the covalent radii, which at a saddle can be a mere contact. Energies count from the surface before the step, with any arriving gas far away. An imaginary wavenumber is from DFT's curvature along a direction that the optimiser's model gave, so its size is a lower limit. Stiff vibrations are the harmonic ones above 1300 cm⁻¹, of the atoms around the reacting bonds alone. Bader's charges are left out where their basins were doubtful, and on a slab with covalent bonds between like atoms, where their signs can mislead. Löwdin's are on another scale, and are too positive by the electrons that their orbitals miss, as their mean shows. A slab's gap and edges are those of the whole thin slab at its k-points, surface states and underside included, so they aren't the material's own. Those points omit Γ, so they can overstate even the slab's gap, and serve only to compare states. Where a molecule has no bound empty level, its LUMO is a state of its box. The dipole is the whole cell's, and is positive where its positive end is on top.", "in_order": [{"state": "the surface before the step", "is": "a minimum", "lengths_Å": {"Si55–H79": 1.49}, "stiff_vibrations_per_cm": [2155, 2161], "bonded_neighbours_Å": {"Si55": "H79 1.49, Si42 2.36, Si47 2.36, Si54 2.41", "H79": "Si55 1.49"}, "loewdin_charges_e": {"Si55": 0.15, "H79": -0.04, "mean of all atoms": 0.04}, "gap_eV": {"r²SCAN+rVV10": 1.69, "HSE06-D3(BJ)": 2.12}, "band_edges_from_the_vacuum_eV": {"r²SCAN+rVV10": {"highest_filled": -5.24, "lowest_empty": -3.56}, "HSE06-D3(BJ)": {"highest_filled": -5.49, "lowest_empty": -3.37}}, "dipole_e_Å": 0.04}, {"state": "the arriving gas", "is": "a molecule of HfBr₄", "lengths_Å": {"Hf81–Br82": 2.45}, "bonded_neighbours_Å": {"Hf81": "Br83 2.45, Br85 2.45, Br84 2.45, Br82 2.45", "Br82": "Hf81 2.45"}, "loewdin_charges_e": {"Hf81": 1.01, "Br82": -0.2, "mean of all atoms": 0.04}, "homo_lumo_gap_eV": {"r²SCAN+rVV10": 5.02, "HSE06-D3(BJ)": 5.81}}, {"state": "the path's start", "is": "a minimum", "energy_eV": -0.46, "lengths_Å": {"H79–Br82": 3.06, "Hf81–Si55": 3.88, "Si55–H79": 1.51, "Hf81–Br82": 2.46}, "stiff_vibrations_per_cm": [2032, 2170], "bonded_neighbours_Å": {"Si55": "H79 1.51, Si47 2.35, Si42 2.35, Si54 2.41", "H79": "Si55 1.51", "Hf81": "Br83 2.45, Br85 2.46, Br82 2.46, Br84 2.47", "Br82": "Hf81 2.46"}, "loewdin_charges_e": {"Si55": 0.2, "H79": -0.14, "Hf81": 0.98, "Br82": -0.22, "mean of all atoms": 0.04}, "gap_eV": {"r²SCAN+rVV10": 1.67, "HSE06-D3(BJ)": 2.1}, "dipole_e_Å": -0.19}, {"state": "the saddle", "is": "a saddle", "energy_eV": 1.27, "lengths_Å": {"H79–Br82": 1.49, "Hf81–Si55": 2.74, "Si55–H79": 2.35, "Hf81–Br82": 2.94}, "angles_deg": {"Si55–H79–Br82": 142, "Hf81–Br82–H79": 70, "H79–Si55–Hf81": 67, "Br82–Hf81–Si55": 80}, "imaginary_wavenumber_per_cm": 357, "stiff_vibrations_per_cm": [1778, 2170], "bonded_neighbours_Å": {"Si55": "Si47 2.38, Si42 2.40, Si54 2.42, Hf81 2.74", "H79": "Br82 1.49", "Hf81": "Br84 2.46, Br83 2.47, Br85 2.47, Br82 2.94, Si55 2.74", "Br82": "H79 1.49, Hf81 2.94"}, "loewdin_charges_e": {"Si55": -0.23, "H79": 0.17, "Hf81": 0.95, "Br82": -0.03, "mean of all atoms": 0.04}, "gap_eV": {"r²SCAN+rVV10": 1.68, "HSE06-D3(BJ)": 2.11}, "dipole_e_Å": -0.16}, {"state": "the path's end", "is": "a minimum", "energy_eV": 1.02, "lengths_Å": {"H79–Br82": 1.48, "Hf81–Si55": 2.69, "Si55–H79": 3.75, "Hf81–Br82": 2.92}, "stiff_vibrations_per_cm": [1933, 2168], "bonded_neighbours_Å": {"Si55": "Si42 2.37, Si47 2.38, Si54 2.42, Hf81 2.69", "H79": "Br82 1.48", "Hf81": "Br84 2.46, Br83 2.48, Br85 2.49, Br82 2.92, Si55 2.69", "Br82": "H79 1.48, Hf81 2.92"}, "loewdin_charges_e": {"Si55": -0.21, "H79": 0.19, "Hf81": 0.94, "Br82": -0.01, "mean of all atoms": 0.04}, "gap_eV": {"r²SCAN+rVV10": 1.68, "HSE06-D3(BJ)": 2.11}, "dipole_e_Å": -0.13}, {"state": "the surface after the step", "is": "a minimum", "lengths_Å": {"Hf81–Si55": 2.65}, "stiff_vibrations_per_cm": [2145], "bonded_neighbours_Å": {"Si55": "Si47 2.37, Si42 2.37, Si54 2.43, Hf81 2.65", "Hf81": "Br85 2.44, Br83 2.45, Br84 2.45, Si55 2.65"}, "loewdin_charges_e": {"Si55": -0.23, "Hf81": 0.97, "mean of all atoms": 0.04}, "gap_eV": {"r²SCAN+rVV10": 1.68, "HSE06-D3(BJ)": 2.11}, "band_edges_from_the_vacuum_eV": {"r²SCAN+rVV10": {"highest_filled": -5.32, "lowest_empty": -3.63}, "HSE06-D3(BJ)": {"highest_filled": -5.55, "lowest_empty": -3.44}}, "dipole_e_Å": -0.01}, {"state": "the leaving gas", "is": "a molecule of HBr", "lengths_Å": {"H79–Br82": 1.42}, "stiff_vibrations_per_cm": [2638], "bonded_neighbours_Å": {"H79": "Br82 1.42", "Br82": "H79 1.42"}, "loewdin_charges_e": {"H79": 0.22, "Br82": -0.14, "mean of all atoms": 0.04}, "homo_lumo_gap_eV": {"r²SCAN+rVV10": 6.8, "HSE06-D3(BJ)": 7.31}}]}, "structures": {"about": "Positions in Å of the reacting groups and the atoms that hold them, with the vacuum along +z. The slab is periodic in its plane, so two bonded atoms may be printed a cell apart. The minima and saddles are r²SCAN+rVV10's.", "the path's start": "Si42 6.85 9.43 13.74; Si47 9.60 12.17 13.74; Si54 10.38 8.65 14.95; Si55 8.68 10.35 14.90; H79 8.29 10.74 16.31; Hf81 7.52 11.50 18.42; Br82 5.43 10.71 17.39; Br83 6.80 12.23 20.64; Br84 9.22 9.78 18.93; Br85 8.32 13.59 17.39", "the saddle": "Si42 6.89 9.43 13.74; Si47 9.58 12.14 13.75; Si54 10.37 8.63 14.94; Si55 8.67 10.36 15.05; H79 6.46 10.44 15.82; Hf81 8.48 10.95 17.72; Br82 5.64 10.91 16.98; Br83 7.84 9.06 19.16; Br84 10.92 10.89 18.06; Br85 8.04 13.33 18.24", "the path's end": "Si42 6.90 9.45 13.74; Si47 9.59 12.14 13.75; Si54 10.37 8.65 14.93; Si55 8.67 10.36 15.03; H79 5.46 9.38 16.70; Hf81 8.39 10.80 17.67; Br82 5.53 10.80 17.09; Br83 7.85 8.63 18.74; Br84 10.81 10.90 18.13; Br85 7.78 13.14 18.25"}, "run_times": ["search for the step's paths with the learned potential PET-MAD and D3(BJ) (85 atoms): 1,548 s on 16 vCPUs (AMD EPYC).", "first guesses at the step's saddles with the learned potential PET-MAD and D3(BJ) (85 atoms): 108 s on 16 vCPUs (Intel Xeon).", "searches for saddles and their ends with a learned potential, and not DFT, 3 runs (85 atoms): 9 to 56 s each on one shared H100.", "turning groups about their bonds, with no energies: 3 s on 4 vCPUs (AMD EPYC).", "relaxations with a learned potential, and not DFT, 2 runs (83 to 85 atoms): 11 to 18 s each on one shared H100.", "checks of the proposed structures with the learned potential PET-MAD and D3(BJ), 2 runs (85 atoms): 33 to 56 s each on 8 vCPUs (AMD EPYC, Intel Xeon).", "r²SCAN+rVV10 relaxation in our DFT code, with the learned potential PET-MAD choosing the steps, 9 runs (80 to 85 atoms): 26 to 95 s each on 16 vCPUs (AMD EPYC, Intel Xeon).", "r²SCAN+rVV10 single point in our DFT code, with a search for lower electronic states, 12 runs (80 to 85 atoms): 51 to 122 s each on 16 vCPUs (AMD EPYC, Intel Xeon).", "r²SCAN+rVV10 relaxation of a molecule in our DFT code, with the learned potential PET-MAD choosing the steps, 2 runs (2 to 5 atoms): 19 to 33 s each on 8 vCPUs (AMD EPYC, Intel Xeon).", "r²SCAN+rVV10 single point of a molecule in our DFT code, with a search for lower electronic states, 2 runs (2 to 5 atoms): 23 to 83 s each on 8 vCPUs (AMD EPYC, Intel Xeon).", "r²SCAN+rVV10 search for saddles and their ends in our DFT code, with the learned potential PET-MAD choosing the steps (85 atoms): 795 s on 16 vCPUs (AMD EPYC).", "search for the lowest product with the learned potential PET-MAD and D3(BJ) (85 atoms): 102 s on 16 vCPUs (Intel Xeon).", "rev-vdW-DF2 single point of a molecule in our DFT code, with a search for lower electronic states, 2 runs (2 to 5 atoms): 11 to 17 s each on 8 vCPUs (AMD EPYC).", "RPBE single point of a molecule in our DFT code, with a search for lower electronic states, 2 runs (2 to 5 atoms): 6 to 10 s each on 8 vCPUs (AMD EPYC).", "HSE06-D3(BJ) single point of a molecule in our DFT code, with a search for lower electronic states (5 atoms): 15 s on one H200.", "ωB97M-V single point of a molecule in our DFT code, with a search for lower electronic states (5 atoms): 15 s on one H200.", "HSE06-D3(BJ) single point of a molecule in our DFT code, with a search for lower electronic states (2 atoms): 12 s on 8 vCPUs (AMD EPYC).", "ωB97M-V single point of a molecule in our DFT code, with a search for lower electronic states (2 atoms): 31 s on 8 vCPUs (AMD EPYC).", "rev-vdW-DF2 single point in our DFT code, with a search for lower electronic states (80 atoms): 31 s on 16 vCPUs (AMD EPYC).", "RPBE single point in our DFT code, with a search for lower electronic states (80 atoms): 25 s on 16 vCPUs (AMD EPYC).", "HSE06-D3(BJ) single point in our DFT code, with a search for lower electronic states (80 atoms): 15 s on one H200.", "ωB97M-V single point in our DFT code, with a search for lower electronic states (80 atoms): 31 s on one H200.", "rev-vdW-DF2 single points on 4 structures in our DFT code, with a search for lower electronic states (85 atoms): 244 s on 16 vCPUs (AMD EPYC).", "RPBE single points on 4 structures in our DFT code, with a search for lower electronic states (85 atoms): 138 s on 16 vCPUs (AMD EPYC).", "HSE06-D3(BJ) single points on 4 structures in our DFT code, with a search for lower electronic states (85 atoms): 69 s on one H200.", "ωB97M-V single points on 4 structures in our DFT code, with a search for lower electronic states (85 atoms): 133 s on one H200.", "r²SCAN+rVV10 force constants by finite differences in our DFT code, 5 runs (80 to 85 atoms): 186 to 747 s each on 16 vCPUs (AMD EPYC, Intel Xeon).", "r²SCAN+rVV10 force constants by finite differences in our DFT code, 2 runs (2 to 5 atoms): 21 to 135 s each on 8 vCPUs (AMD EPYC)."]}